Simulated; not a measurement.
{"step": "cyclo[C(CH2CH3)CH2CH2CH2CHCH]* → cyclo[C(CH2CH3)CH2CH2CHCHCH]* + H*", "face": "Mo(110)", "about": "Part of a network of reactions for the thermal atomic layer deposition of Mo on itself. The slab was cut from the crystal at rev-vdW-DF2's lattice (a = 3.149 Å), and is 6.7 Å thick, with its lowest 50% of atoms held. In rev-vdW-DF2's tests of this slab with Cl, CO and an adatom, a finer k-mesh than the energies' moved an energy of adsorption by up to 0.03 eV (1.5%), a wider cell (where the site was the same) by 0.02 eV (0.8%), and more held layers by 0.02 eV (0.9%), where the percentages are of those energies' mean size. ", "method": "Plane-wave PAW DFT in our DFT code. rev-vdW-DF2 made the structures and vibrations, from starts that learned potentials proposed, and r²SCAN+rVV10, optB88-vdW and RPBE are single points on those structures. optB88-vdW is close kin to rev-vdW-DF2, so their agreement shows little, and RPBE has no dispersion, so it binds large fragments too weakly. A star marks what is adsorbed. Each fragment is alone in its cell on a clean face, where a film that grows is crowded and rough. Energies are electronic, with no zero-point energy unless they say so. The slab is Mo64, with its lowest 32 atoms held, in a cell of 1.12 nm² by 25 Å, with a dipole correction. Its k-mesh is 2×2 shifted for structures and 3×3 for energies, which are extrapolated from a Gaussian smearing of 0.2 eV. Each energy had a search for lower electronic states. rev-vdW-DF2's also tested for a magnet, and the other methods have spin only where it found one. Wavenumbers are with the slab held still, so by the reduced mass the stretch of a bond to one of its atoms is too low, by up to about half where that atom is much the lighter. Reactants and products are each at their lowest found, and apart, from runs that aren't among those timed here. Atoms count as bonded within 1.22 times the sum of their covalent radii plus 0.1 Å, and hollows of different stacking aren't told apart.", "search": "The learned potential PET-MAD began 18 scans and 40 guesses with the bonds half made, and refined the lowest, which it also tried at 24 other places. DFT tried 3 of the lowest paths, and a lower one may exist. Moves between sites and conformers are taken to be faster than the step. One calculator jumped between all these structures, which is the likely cause of any warning on its trajectory's energy.", "known_errors": ["Against 15 barriers of small molecules on Ru, Rh, Ir and NiAl, derived from measurements (three are those of functionals that match molecular beams, one of them RPBE), the mean absolute error was 0.41 eV (46% of the mean size) in rev-vdW-DF2, 0.50 (55%) in r²SCAN+rVV10, 0.35 (39%) in optB88-vdW and 0.16 (18%) in RPBE. On average rev-vdW-DF2 put the 7 from the gas 0.56 eV (77%) too low, the 5 splittings on the surface 0.29 eV (31%) too low and the 3 recombinations 0.28 eV (22%) too high. In rev-vdW-DF2, 29 differences between them of over 0.2 eV (0.87 on average) were 58% off, and 86% had the right sign. So rev-vdW-DF2 missed our pass mark (0.2 eV and 25%, with differences under 50% off and 85% right in sign). RPBE met it. Trends between faces are barely tested. No measured case had a halogen, a precursor or a large ligand, or was on Mo or a silicide.", "A random 162 steps were searched again on PET-MAD alone, about three times as hard and from another seed. In rev-vdW-DF2 its top was over 0.1 eV lower (about 14% of a typical barrier) in 24, and that much higher in 11. Only 10 of the lower ones were converged saddles that lead to the products, and those were at most 0.5 eV lower.", "As a test of the program alone, VASP made r²SCAN+rVV10 single points on the same structures for 1099 steps of smaller fragments without spin. Its barriers differed from our DFT code's by a mean 0.004 eV (0.6% of their mean size), and by at most 0.03."], "outcome": "The top is a saddle that was converged on DFT's forces, with a negative curvature along its mode. DFT relaxations from its two sides gave the structures before and after it. Those could stop at 0.05 eV/Å, so either may be a shelf and no true minimum.", "top_above_the_reactants_eV": {"rev-vdW-DF2": 0.23, "r²SCAN+rVV10": 0.28, "optB88-vdW": 0.28, "RPBE": 0.29, "range": "0.06 eV, 22% of their mean size (0.05 eV without RPBE)"}, "reaction_energy_eV": {"rev-vdW-DF2": -0.66, "r²SCAN+rVV10": -0.71, "optB88-vdW": -0.62, "RPBE": -0.49, "range": "0.22 eV, 35% of their mean size (0.09 eV without RPBE)", "signs": "agree"}, "rates": {"about": "By transition-state theory, at kT/h over the highest in free energy of the top and the two sides, with no tunnelling, diffusion or count of equivalent paths. Where two fragments meet, a constant is per site, and is to be multiplied by both coverages. The adsorbate's atoms vibrate harmonically on a rigid slab, with imaginary modes and those under 50 cm⁻¹ raised to that, which understates the entropy of what is loosely bound.", "°C": [200, 300, 400], "forward": {"rev-vdW-DF2_zero_point_change_to_the_top_eV": -0.13, "rev-vdW-DF2_prefactor_over_the_top_at_300_°C_per_s": "1.6e+13", "log10_rate_constant_per_s": {"rev-vdW-DF2": [12.0, 12.3, 12.5], "r²SCAN+rVV10": [11.5, 11.9, 12.2], "optB88-vdW": [11.5, 11.9, 12.2], "RPBE": [11.4, 11.8, 12.1], "range": [0.6, 0.5, 0.4], "range_without_RPBE": [0.5, 0.4, 0.3]}}, "backward": {"rev-vdW-DF2_zero_point_change_to_the_top_eV": 0.03, "rev-vdW-DF2_prefactor_over_the_top_at_300_°C_per_s": "2.6e+13", "log10_rate_constant_per_s": {"rev-vdW-DF2": [3.5, 5.3, 6.5], "r²SCAN+rVV10": [2.5, 4.4, 5.8], "optB88-vdW": [3.5, 5.2, 6.5], "RPBE": [4.7, 6.3, 7.4], "range": [2.2, 1.9, 1.6], "range_without_RPBE": [1.0, 0.9, 0.7]}}}, "in_rev-vdW-DF2": {"apart": {"cyclo[C(CH2CH3)CH2CH2CH2CHCH]*": "C to 1 Mo; H to 1 Mo (×2); C to 2 Mo (×2); C to 3 Mo", "cyclo[C(CH2CH3)CH2CH2CHCHCH]*": "C to 1 Mo (×3); C to 2 Mo; C to 3 Mo; H to 1 Mo", "H*": "H to 3 Mo"}, "along_the_path": {"before": {"eV_against_the_top_on_the_structures_mesh": -0.15, "parting_C13–H14_Å": 1.17, "bonded": "H to 1 Mo (×4); C to 1 Mo (×4); C to 3 Mo"}, "top": {"eV_against_the_top_on_the_structures_mesh": 0.0, "parting_C13–H14_Å": 1.49, "bonded": "C to 1 Mo (×4); C to 2 Mo; H to 1 Mo (×2)"}, "after": {"eV_against_the_top_on_the_structures_mesh": -0.65, "parting_C13–H14_Å": 2.55, "bonded": "H to 1 Mo (×2); C to 1 Mo (×4); C to 3 Mo; H to 3 Mo"}}, "at_the_top": {"bonds_to_the_slab_Å": {"C8–Mo(s)": [2.46], "C9–Mo(s)": [2.25], "C11–Mo(s)": [2.43, 2.45], "C13–Mo(s)": [2.35], "H14–Mo(s)": [1.8], "C19–Mo(s)": [2.61], "H20–Mo(s)": [1.95]}, "own_bonds_Å": {"C1–C5": 1.54, "C5–C8": 1.52, "C8–C9": 1.44, "C9–C11": 1.47, "C11–C13": 1.48, "C13–C16": 1.52, "C8–C19": 1.52, "C16–C19": 1.53, "C19–H20": 1.16}, "bader_charge_e": -0.91, "bader_charges_e": {"C1": 0.03, "C5": 0.01, "C8": -0.19, "C9": -0.2, "C11": -0.29, "C13": -0.12, "C16": 0.06, "C19": -0.03}, "work_function_eV": {"clean": 4.84, "with_it": 3.73}, "d_band_centre_of_the_bonded_atoms_when_clean_eV": -0.21, "largest_move_of_a_slab_atom_Å": 0.13, "wavenumbers_cm-1": "898i 45 70 96 123 124 173 222 244 295 335 360 412 449 474 487 564 597 655 698 739 783 842 847 905 924 940 988 1013 1026 1031 1049 1080 1112 1170 1171 1197 1220 1253 1281 1293 1298 1318 1350 1364 1401 1421 1439 1448 1558 1730 2236 2580 2713 2904 2906 2940 2959 2964 3009 3009 3015 3026", "structure_Å": "C1 0.00 0.00 4.23; H2 1.04 0.03 4.57; H3 -0.57 0.76 4.79; H4 -0.41 -0.99 4.49; C5 -0.14 0.24 2.72; H6 0.49 -0.57 2.23; H7 -1.19 0.06 2.44; C8 0.27 1.62 2.22; C9 -0.77 2.62 2.20; H10 -1.73 2.40 2.68; C11 -0.41 4.03 2.00; H12 -1.24 4.75 2.22; C13 0.92 4.48 2.46; H14 2.08 4.69 1.56; H15 0.92 5.50 2.88; C16 1.64 3.46 3.33; H17 1.11 3.37 4.30; H18 2.67 3.79 3.54; C19 1.66 2.08 2.66; H20 2.55 2.10 1.93; H21 2.07 1.33 3.36; Mo(s) -0.77 2.02 0.03; Mo(s) -1.73 4.67 0.04; Mo(s) 1.01 4.64 0.12; Mo(s) 1.95 1.98 0.07"}}, "run_times": ["a search for a fragment's poses with the learned potential PET-MAD (85 atoms): 206 s on 16 vCPUs (AMD EPYC).", "a search for a step's saddles with the learned potential PET-MAD (85 atoms): 479 s on 16 vCPUs (AMD EPYC).", "rev-vdW-DF2 search for a saddle and its ends in our DFT code, with the learned potential PET-MAD choosing the steps (85 atoms): 679 s on 16 vCPUs (AMD EPYC).", "rev-vdW-DF2 relaxation of a slab in our DFT code (64 atoms): 29 s on 16 vCPUs (AMD EPYC).", "rev-vdW-DF2 single point on a slab in our DFT code, with a search for lower electronic states, 3 runs (64 to 85 atoms): 20 to 281 s each on 16 vCPUs (AMD EPYC).", "r²SCAN+rVV10 single point on a slab in our DFT code, with a search for lower electronic states, 2 runs (64 to 85 atoms): 137 to 166 s each on 16 vCPUs (AMD EPYC).", "optB88-vdW single point on a slab in our DFT code, with a search for lower electronic states, 2 runs (64 to 85 atoms): 41 to 46 s each on 16 vCPUs (AMD EPYC).", "RPBE single point on a slab in our DFT code, with a search for lower electronic states, 2 runs (64 to 85 atoms): 34 to 45 s each on 16 vCPUs (AMD EPYC).", "rev-vdW-DF2 force constants of an adsorbate by finite differences in our DFT code, 4 runs (85 atoms): 353 to 451 s each on 16 vCPUs (AMD EPYC)."]}